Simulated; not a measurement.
{"formula": "WCr3B2", "space_group": "Fmm2", "property": "orbital make-up of the electronic states", "method": {"name": "r²SCAN, with Löwdin's projections of the states", "program": "our DFT code", "known_error": "In our tests on 61 crystals, our DFT code and VASP agreed within 0.05 eV on a centre and 1 point on a share nine times in ten, but another choice of orbitals often changes a share by 10 to 60% of itself, and typically moves a centre by 0.1 eV, or by 0.3 for an early metal's d and 0.7 for a metal's p."}, "notes": ["Our DFT code projects the states on free atoms' orbitals, made orthogonal by Löwdin's method, and our own script averages over energy, so counts and shares are approximate.", "A shell's centre is the mean energy of the middle 80% of its filled states, over all its element's atoms, and its marks are the means around their 10% and 90% points. Its count includes its share of the bonds, so a formally empty shell has one too.", "Energies are from the Fermi level, and states are counted down to −17 eV. A shell may have gaps between its marks, so its centre is a mean and needn't be a level. Weight in a distant band can pull a mark far out, and the centre too.", "Densities of states are of both spins, and are converged to about 5%, except beside narrow peaks and in dips. Those at the Fermi level are averaged over about 0.1 eV, so beside a steep edge they take in its tail.", "The rest of the states lies in shells that aren't named, such as most elements' outer s, or in no orbital, as between the atoms. Most metals' empty p shells aren't projected on, so their neighbours' counts and shares take in part of that weight.", "These states are calculated without spin–orbit coupling, which would split W 5d.", "The remaining notes are on the crystal's structure and ground state.", "r²SCAN puts the magnetic metals Cr, Fe and Co too low in energy beside many of their compounds, so one that has been made can seem unstable, most of all where that element is among its competing phases.", "r²SCAN can give a metal moments that are too large, or that the real one lacks, and can choose the wrong order."], "structure": {"cell": {"a": 4.396, "b": 7.476, "c": 7.443}, "sites": [["W", "4a", 0, 0, 0], ["Cr", "4a", 0, 0, 0.3335], ["Cr", "8c", 0, 0.1702, 0.6614], ["B", "8b", 0.25, 0.25, 0.4088]], "relaxed_in": "r²SCAN", "starting_structure": "a calculated one from the Open Quantum Materials Database"}, "values": {"filled_shells": {"W 5d": {"electrons_per_atom": 4.9, "centre_eV": -3.47, "lower_mark_eV": -6.7, "upper_mark_eV": -1.1}, "Cr 3d": {"electrons_per_atom": 5.1, "centre_eV": -2.4, "lower_mark_eV": -5.2, "upper_mark_eV": -0.5}, "B 2p": {"electrons_per_atom": 2.6, "centre_eV": -4.45, "lower_mark_eV": -8.0, "upper_mark_eV": -2.1}}, "states_at_the_fermi_level_per_eV_per_atom": 0.73, "mean_states_per_eV_per_atom_in_ranges_from_the_fermi_level": {"−1.5 to 0 eV": 0.61, "−0.3 to 0 eV": 0.8, "0 to 0.3 eV": 0.74, "0 to 1.5 eV": 0.78}, "shares_at_the_fermi_level_percent": {"Cr 3d": 81, "W 5d": 11, "B 2p": 4, "the rest": 4}, "states_at_the_fermi_level_per_eV_per_atom_of_its_element": {"W 5d": 0.49, "Cr 3d": 1.17, "B 2p": 0.081}}, "ground_state": {"method": "r²SCAN", "program": "our DFT code", "energy_above_hull_meV_per_atom": 106, "magnetic_order": "antiferromagnetic"}, "notes_on_the_results": {"notes": ["Within 1.5 eV of the Fermi level the density of states, per eV and atom and averaged over about 0.1 eV, is highest (1.31) at +1.35 eV. Within 1.5 eV of the Fermi level it is lowest (0.41) at −0.45 eV."]}, "run_times": {"this_property": ["Our DFT code, r²SCAN single point with density of states (6 atoms, 11×11×11 k-mesh, 19×19×19 k-mesh for the density of states, spin-polarised): 2.1 min on 16 vCPUs (AMD EPYC)."]}}